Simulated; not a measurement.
{"formula": "MgInAlF6", "space_group": "P312", "property": "surface energy and band edges", "of": {"face": "(0 0 0 1)", "termination": "half a plane of In, with 3 F at 1.98 Å beneath it as cut"}, "method": {"name": "r²SCAN on a slab, with HSE06 for the band edges that are marked so", "program": "dft", "known_error": "In our tests on ten faces, ionisation energies were on average 0.4 eV off in HSE06 and 0.8 in r²SCAN, and up to 1.1 and 1.7 too low (MgO), and seven faces' affinities 0.3 and 0.4 eV off on average, and up to 0.9 and 1.2; the surface energy is untested."}, "notes": ["The cut leaves half of one plane on each side, and a face that ends in a whole plane can have very different values.", "The cut breaks 13.3 In–F (2.77 Å) bonds per nm², for the two new faces together.", "The slab is bare and stoichiometric. A learned potential (PET-OMat) chose its cut and starting positions, from which r²SCAN relaxed it, with its middle held. A reconstruction may have been missed.", "The remaining notes are on the crystal's structure and ground state.", "The gap of a halide in r²SCAN is typically 25 to 35% too narrow, by our tests."], "caution": "Some of these results are doubtful; see the notes after them.", "values": {"surface_energy_J_per_m2": 0.1, "ionisation_energy_eV": 6.25, "electron_affinity_eV": 2.03, "ionisation_energy_hse06_eV": 6.57, "electron_affinity_hse06_eV": 1.63, "gap_at_face_eV": 4.22, "tensile_surface_stress_averaged_over_directions_N_per_m": 0.1, "outer_atoms_move_out_from_slab_middle_A": {"In": -0.44}}, "structure": {"cell": {"a": 5.108, "c": 6.015}, "sites": [["Mg", "1a", 0, 0, 0], ["In", "1d", "1/3", "2/3", 0.5], ["Al", "1e", "2/3", "1/3", 0], ["F", "6l", 0.3584, 0.0568, 0.8297]], "relaxed_in": "r²SCAN", "starting_structure": "a calculated one from the Alexandria database", "slab": {"atoms": 72, "thickness_A": 24.1, "surface_cell": {"a": 5.11, "b": 8.85, "gamma": 90.0}}}, "ground_state": {"method": "r²SCAN", "program": "dft", "energy_above_hull_meV_per_atom": 49, "magnetic_order": "none"}, "notes_on_the_results": {"notes": ["The face is weakly bound and r²SCAN lacks long-range dispersion forces, so its surface energy may be too low."]}, "run_times": {"this_property": ["The learned potential PET-OMat, first guess at the structure, which DFT may not use (9 atoms): 7 s on 4 vCPUs (AMD EPYC).", "The learned potential PET-OMat, screening and relaxations of candidate slabs, 3 runs (at most 128 atoms): from 65 s (1 face) to 5.9 min (13 faces) on 16 vCPUs (AMD EPYC), summing to 8.5 min.", "r²SCAN relaxation in a fixed cell, 6 runs (cell with vacuum): from 34 s (36 atoms, 6 k-points, 6 steps) to 2.6 min (54 atoms, 6 k-points, 7 steps) on 16 vCPUs (Intel Xeon), summing to 8.2 min.", "r²SCAN single point, 8 runs (cell with vacuum): from 8 s (36 atoms, 12 k-points) to 87 s (108 atoms, 6 k-points) on 16 vCPUs, summing to 4.5 min.", "r²SCAN single point, 4 runs: from 18 s (9 atoms, 120 k-points) to 29 s (36 atoms, 4 k-points, cell with vacuum) on 4 vCPUs (Intel Xeon), summing to 92 s.", "r²SCAN single point with band energies, 3 runs (cell with vacuum): from 49 s (54 atoms, 12 k-points, bands at 16 k-points) to 3.4 min (108 atoms, 6 k-points, bands at 14 k-points) on 16 vCPUs (Intel Xeon), summing to 5.8 min.", "r²SCAN single point with band energies, 2 runs (9 atoms, bands at 1 k-point): 5 s (48 k-points) and 8 s (4×4×4 k-mesh) on 4 vCPUs (Intel Xeon).", "HSE06 single point with band energies (9 atoms, 48 k-points, bands at 2 k-points): 13 s on 16 vCPUs (Intel Xeon).", "HSE06 single point, 3 runs (cell with vacuum): from 25 s (36 atoms, 4 k-points) to 3.4 min (72 atoms, 4 k-points) on 16 vCPUs (Intel Xeon), summing to 5.8 min.", "Together these used 8.9 vCPU-hours.", "These runs were for 3 cuts of its faces together."]}}